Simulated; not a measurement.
{"formula": "RbZn2(BO3)Br2", "space_group": "R32", "property": "band gap under pressure", "method": {"name": "r²SCAN, from cells of slightly less and more volume with the shape and atoms relaxed, at 0 K", "program": "dft", "known_error": "In our tests of r²SCAN on nine mostly stiff crystals without moments, the gap's dE/d ln V was on average 1.0 eV from the measured one and its dE/dP 7 meV per GPa, though a soft crystal's error per GPa can be many times that."}, "notes": ["The remaining notes are on the crystal's structure and ground state.", "The gap in r²SCAN is typically 20 to 30% too narrow, by our tests."], "values": {"gap_slope_with_pressure_meV_per_GPa": 72.2, "gap_slope_with_log_volume_eV": -2.17, "least_direct_gap_slope_with_log_volume_eV": -2.33, "hydrostatic_bulk_modulus_GPa": 30.1}, "structure": {"cell": {"a": 4.986, "c": 29.466}, "sites": [["Rb", "3a", 0, 0, 0], ["Zn", "6c", 0, 0, 0.1902], ["B", "3b", 0, 0, 0.5], ["O", "9e", 0.2759, 0, 0.5], ["Br", "6c", 0, 0, 0.2717]], "relaxed_in": "r²SCAN", "starting_structure": "a calculated one from the Open Quantum Materials Database"}, "ground_state": {"method": "r²SCAN", "program": "dft", "energy_above_hull_meV_per_atom": 0, "band_gap_eV": 4.3, "magnetic_order": "none"}, "notes_on_the_results": {"notes": ["With 2% less and more volume (steps of 0.02 in ln V), and the shape and atoms relaxed, the pressure changes by +0.62 and −0.58 GPa, which is a bulk modulus of 30.1 GPa. Each 1% of volume changes a by 0.11% and c by 0.77%.", "The r²SCAN gap changes by +43 meV when squeezed and by −44 meV when stretched, so dE/d ln V is −2.17 eV and dE/dP is 72.2 meV per GPa.", "The least direct gap changes by +44 meV when squeezed and by −49 meV when stretched, so its dE/d ln V is −2.33 eV and its dE/dP is 77.6 meV per GPa."]}, "run_times": {"this_property": ["r²SCAN relaxation in a fixed cell, 5 runs (9 atoms, 242 k-points): from 8 s (2 steps) to 16 s (4 steps) on 16 vCPUs (AMD EPYC), summing to 58 s.", "r²SCAN single point with band energies, 3 runs (9 atoms, 49 k-points, bands at 27 k-points): 11 to 15 s each on 4 vCPUs (AMD EPYC), summing to 38 s.", "Together these used 18 vCPU-minutes."]}}